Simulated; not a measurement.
{"step": "Al(CH3)2Cl2* + CoCl* → Al(CH3)Cl2* + Co(CH3)Cl*", "face": "CoAl(110)", "about": "Part of a network of reactions for the thermal atomic layer deposition of CoAl on itself. The slab was cut from the crystal at rev-vdW-DF2's lattice (a = 2.839 Å), and is 6.2 Å thick, with its lowest 50% of atoms held and Al and Co outermost. It's the face that NiAl and RhAl have lowest in rev-vdW-DF2, and its surface energy is 5% above that of CoAl's own lowest, (210), at the middle of the film's range of chemical potentials. In rev-vdW-DF2's tests of this slab with Cl, CO and an adatom, a finer k-mesh than the energies' moved an energy of adsorption by up to 0.02 eV (0.8%), a wider cell (where the site was the same) by 0.006 eV (0.3%), and more held layers by 0.04 eV (1.9%), where the percentages are of those energies' mean size. The clean slab has no moment in rev-vdW-DF2, but r²SCAN+rVV10 has a magnetic state that is 41 meV an atom lower, which isn't used.", "method": "Plane-wave PAW DFT in our DFT code. rev-vdW-DF2 made the structures and vibrations, from starts that learned potentials proposed, and r²SCAN+rVV10, optB88-vdW and RPBE are single points on those structures. optB88-vdW is close kin to rev-vdW-DF2, so their agreement shows little, and RPBE has no dispersion, so it binds large fragments too weakly. A star marks what is adsorbed. Each fragment is alone in its cell on a clean face, where a film that grows is crowded and rough. Energies are electronic, with no zero-point energy unless they say so. The slab is Al32Co32, with its lowest 32 atoms held, in a cell of 0.91 nm² by 25 Å, with a dipole correction. Its k-mesh is 2×2 shifted for structures and 3×3 shifted for energies, which are extrapolated from a Gaussian smearing of 0.2 eV. Each energy had a search for lower electronic states. rev-vdW-DF2's also tested for a magnet, and the other methods have spin only where it found one. Wavenumbers are with the slab held still, so by the reduced mass the stretch of a bond to one of its atoms is too low, by up to about half where that atom is much the lighter. Reactants and products are each at their lowest found, and apart, from runs that aren't among those timed here. Atoms count as bonded within 1.22 times the sum of their covalent radii plus 0.1 Å, and hollows of different stacking aren't told apart.", "search": "The learned potential PET-MAD began 18 scans and 40 guesses with the bonds half made, and refined the lowest, which it also tried at 24 other places. Another learned potential climbed from 32 copies of the lowest tops. A second search began from a low pose of Al(CH3)2Cl2* that DFT had relaxed. DFT tried 4 of the lowest paths, and a lower one may exist. Moves between sites and conformers are taken to be faster than the step. One calculator jumped between all these structures, which is the likely cause of any warning on its trajectory's energy.", "known_errors": ["Against 15 barriers of small molecules on Ru, Rh, Ir and NiAl, derived from measurements (three are those of functionals that match molecular beams, one of them RPBE), the mean absolute error was 0.41 eV (46% of the mean size) in rev-vdW-DF2, 0.50 (55%) in r²SCAN+rVV10, 0.35 (39%) in optB88-vdW and 0.16 (18%) in RPBE. On average rev-vdW-DF2 put the 7 from the gas 0.56 eV (77%) too low, the 5 splittings on the surface 0.29 eV (31%) too low and the 3 recombinations 0.28 eV (22%) too high. In rev-vdW-DF2, 29 differences between them of over 0.2 eV (0.87 on average) were 58% off, and 86% had the right sign. So rev-vdW-DF2 missed our pass mark (0.2 eV and 25%, with differences under 50% off and 85% right in sign). RPBE met it. Trends between faces are barely tested. No measured case had a halogen, a precursor or a large ligand, or was on Mo or a silicide.", "In all 26 whole reactions that were checked against tabulated enthalpies (of metal halides, carbonyls and RuO₄), all four methods put the way from the gaseous precursor to the film too far uphill, by a mean 1.6 to 1.9 eV a molecule (47% to 57% of the mean size). Their spread doesn't show this error, and how it's shared among the steps is unknown.", "A random 162 steps were searched again on PET-MAD alone, about three times as hard and from another seed. In rev-vdW-DF2 its top was over 0.1 eV lower (about 14% of a typical barrier) in 24, and that much higher in 11. Only 10 of the lower ones were converged saddles that lead to the products, and those were at most 0.5 eV lower.", "As a test of the program alone, VASP made r²SCAN+rVV10 single points on the same structures for 1099 steps of smaller fragments without spin. Its barriers differed from our DFT code's by a mean 0.004 eV (0.6% of their mean size), and by at most 0.03."], "outcome": "The top is a saddle that was converged on DFT's forces, with a negative curvature along its mode. DFT relaxations from its two sides gave the structures before and after it. Those could stop at 0.05 eV/Å, so either may be a shelf and no true minimum.", "top_above_the_reactants_eV": {"rev-vdW-DF2": 0.73, "r²SCAN+rVV10": 0.59, "optB88-vdW": 0.81, "RPBE": 1.02, "range": "0.43 eV, 55% of their mean size (0.22 eV without RPBE)"}, "reaction_energy_eV": {"rev-vdW-DF2": 0.44, "optB88-vdW": 0.42, "RPBE": 0.57, "signs": "agree"}, "rates": {"about": "By transition-state theory, at kT/h over the highest in free energy of the top and the two sides, with no tunnelling, diffusion or count of equivalent paths. Where two fragments meet, a constant is per site, and is to be multiplied by both coverages. The adsorbate's atoms vibrate harmonically on a rigid slab, with imaginary modes and those under 50 cm⁻¹ raised to that, which understates the entropy of what is loosely bound.", "°C": [200, 300, 400], "forward": {"rev-vdW-DF2_zero_point_change_to_the_top_eV": -0.04, "rev-vdW-DF2_prefactor_over_the_top_at_300_°C_per_s": "1.1e+12", "log10_rate_constant_per_s": {"rev-vdW-DF2": [4.6, 6.0, 6.9], "r²SCAN+rVV10": [6.2, 7.2, 8.0], "optB88-vdW": [3.8, 5.3, 6.3], "RPBE": [1.6, 3.4, 4.7], "range": [4.6, 3.8, 3.3], "range_without_RPBE": [2.4, 1.9, 1.7]}}, "backward": {"rev-vdW-DF2_zero_point_change_to_the_top_eV": -0.04, "rev-vdW-DF2_prefactor_over_the_top_at_300_°C_per_s": "8.5e+12", "log10_rate_constant_per_s": {"rev-vdW-DF2": [10.1, 10.7, 11.1], "r²SCAN+rVV10": [11.1, 11.5, 11.7], "optB88-vdW": [9.1, 9.9, 10.4], "RPBE": [8.5, 9.4, 10.0], "range": [2.6, 2.1, 1.7], "range_without_RPBE": [2.0, 1.6, 1.3]}}}, "in_rev-vdW-DF2": {"apart": {"Al(CH3)2Cl2*": "Al to 2 Al and 2 Co; Cl to 1 Al and 2 Co (×2)", "CoCl*": "Co to 2 Al and 2 Co", "Al(CH3)Cl2*": "Al to 1 Al and 1 Co; Cl to 1 Al; Cl to 1 Co", "Co(CH3)Cl*": "Co to 2 Al and 2 Co; C to 1 Co; Cl to 1 Co"}, "along_the_path": {"before": {"eV_against_the_top_on_the_structures_mesh": -0.6, "parting_Al1–C6_Å": 2.02, "forming_C6–Co12_Å": 2.68, "bonded": "Al to 2 Al and 2 Co; Cl to 1 Al and 2 Co (×2); Co to 2 Al and 2 Co; Cl to 1 Al"}, "top": {"eV_against_the_top_on_the_structures_mesh": 0.0, "parting_Al1–C6_Å": 2.29, "forming_C6–Co12_Å": 2.09, "bonded": "Al to 2 Al and 2 Co; Cl to 1 Al and 2 Co (×2); Co to 2 Al and 2 Co; Cl to 1 Al"}, "after": {"eV_against_the_top_on_the_structures_mesh": -0.18, "parting_Al1–C6_Å": 2.91, "forming_C6–Co12_Å": 1.95, "bonded": "Al to 2 Al and 2 Co; Cl to 1 Al and 2 Co (×2); Co to 2 Al and 2 Co; Cl to 1 Al"}}, "at_the_top": {"bonds_to_the_slab_Å": {"Al1–Co(s)": [2.49, 2.5], "Al1–Al(s)": [2.9, 2.95], "Cl10–Co(s)": [2.34, 2.38], "Cl10–Al(s)": [2.49], "Cl11–Co(s)": [2.34, 2.38], "Cl11–Al(s)": [2.49], "Co12–Co(s)": [2.33, 2.33], "Co12–Al(s)": [2.69, 2.71], "Cl13–Al(s)": [2.48]}, "own_bonds_Å": {"Al1–C2": 1.96, "Al1–C6": 2.29, "C6–Co12": 2.09, "Co12–Cl13": 2.22}, "bader_charge_e": -1.03, "bader_charges_e": {"Al1": 1.82, "C2": -0.72, "C6": -0.64, "Cl10": -0.66, "Cl11": -0.66, "Co12": 0.35, "Cl13": -0.66}, "work_function_eV": {"clean": 5.0, "with_it": 4.66}, "d_band_centre_of_the_bonded_atoms_when_clean_eV": -0.72, "moment_of_the_cell_μB": 4.45, "largest_move_of_a_slab_atom_Å": 0.18, "wavenumbers_cm-1": "471i 61 64 85 89 99 100 108 116 129 131 147 152 160 190 199 204 219 221 275 292 327 463 624 632 662 719 782 1169 1237 1356 1391 1397 2900 2930 3007 3011 3076 3090", "structure_Å": "Al1 0.00 0.00 2.01; C2 0.97 -0.68 3.57; H3 1.85 -1.28 3.28; H4 1.31 0.16 4.20; H5 0.31 -1.32 4.18; C6 -1.75 1.24 2.83; H7 -2.15 0.33 2.36; H8 -1.03 1.92 2.36; H9 -1.80 1.27 3.92; Cl10 1.33 2.65 1.76; Cl11 -2.06 -2.14 1.76; Co12 -3.20 2.26 1.73; Cl13 -4.86 3.44 2.63; Al(s) 1.67 -1.18 -0.04; Al(s) -1.62 1.15 -0.17; Co(s) -0.81 -1.19 -0.03; Co(s) 0.85 1.16 -0.03; Al(s) -0.08 3.56 -0.08; Co(s) 2.43 3.36 -0.17; Al(s) -3.38 -1.11 -0.08; Co(s) -2.36 -3.41 -0.17; Al(s) -4.98 3.52 0.16; Co(s) -2.48 3.43 -0.15; Co(s) -4.06 1.19 -0.15"}}, "notes": ["Past the top further bonds part, to give Co(CH3)Cl* + Al(CH3)* + 2 Cl*, so the path doesn't end at the equation's products, and any backward rate follows only from detailed balance."], "doubts": ["Some of these results are doubtful; see the notes after them."], "notes_on_the_results": {"doubts": ["Al(CH3)2Cl2* is 0.56 eV higher in rev-vdW-DF2 in the lowest pose found with no bond past the usual limit.", "Al(CH3)2Cl2* has a pose 0.15 eV lower in rev-vdW-DF2 that counts as broken, though its Al–C distance is only 2.85 Å, so its energy depends on where a bond is taken to end.", "CoCl* has a moment, but r²SCAN+rVV10 would make the whole slab a magnet. So that method ran without spin, and its energy includes rev-vdW-DF2's change with spin, of -0.49 eV.", "CoCl* had the program's warning on its electronic state: lower energy magnetic state.", "Co(CH3)Cl* has a moment, but r²SCAN+rVV10 would make the whole slab a magnet. So that method ran without spin, and its energy includes rev-vdW-DF2's change with spin, of -0.01 eV.", "The top has a moment, but r²SCAN+rVV10 would make the whole slab a magnet. So that method ran without spin, and its energy includes rev-vdW-DF2's change with spin, of -0.45 eV."]}, "run_times": ["a search for a fragment's poses with the learned potential PET-MAD (75 atoms): 583 s on 16 vCPUs (AMD EPYC).", "a search for a step's saddles with the learned potential PET-MAD, 2 runs (77 atoms): 1,732 to 2,252 s each on 16 vCPUs (AMD EPYC).", "rev-vdW-DF2 search for a saddle and its ends in our DFT code, with the learned potential PET-MAD choosing the steps, 4 runs (77 atoms): 1,041 to 24,463 s each on 16 vCPUs (AMD EPYC, Intel Xeon).", "rev-vdW-DF2 relaxation of a slab in our DFT code (64 atoms): 17 s on 16 vCPUs (AMD EPYC).", "rev-vdW-DF2 single point on a slab in our DFT code, with a search for lower electronic states, 4 runs (64 to 77 atoms): 11 to 872 s each on 16 vCPUs (AMD EPYC, Intel Xeon).", "r²SCAN+rVV10 single point on a slab in our DFT code, with a search for lower electronic states, 2 runs (64 to 77 atoms): 66 to 189 s each on 16 vCPUs (AMD EPYC, Intel Xeon).", "optB88-vdW single point on a slab in our DFT code, with a search for lower electronic states, 2 runs (64 to 77 atoms): 23 to 907 s each on 16 vCPUs (AMD EPYC, Intel Xeon).", "RPBE single point on a slab in our DFT code, with a search for lower electronic states, 2 runs (64 to 77 atoms): 18 to 407 s each on 16 vCPUs (AMD EPYC).", "searches for saddles and their ends with a learned potential, and not DFT (77 atoms): 17 s on one shared H100.", "rev-vdW-DF2 force constants of an adsorbate by finite differences in our DFT code, 3 runs (77 atoms): 401 to 859 s each on 16 vCPUs (AMD EPYC, Intel Xeon)."]}